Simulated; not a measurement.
{"material": "amorphous SiO₂/largely crystalline HfO₂ with an oxide layer of 75% Ti and 25% Sn", "family": "dipole layers between amorphous silica and largely crystalline hafnia", "design": {"dopant": "Sn", "codopant": "Ti", "share": 75}, "added_cations_1e14_per_cm2": {"Sn": 1.81, "Ti": 5.44}, "method": "Learned potentials made this structure. NEP89 quenched the two films, and PET-MAD relaxed them, and then, with every mass set to 25 u, melted the middle of the stack at 5000 K, held it at 3200 K for 4.5 ps, cooled it to 1400 K in 9 ps and then to 100 K, and relaxed it. r²SCAN at 500 eV (PAW, Γ point, dipole correction) then relaxed it for up to 12 steps, towards 0.12 eV/Å. Atoms tagged 0 stayed where the potentials put them, and those tagged 2 moved as one body. The undoped stacks' and crystalline oxides' values were calculated beforehand in the DFT code, with the same PAW files. A threshold shift is the vacuum step of a blank, which is the same stack with a layer of HfO₂, less this stack's.", "check_against_measurements": "This method missed its check: for six elements, differences between mean shifts were 0.32 V off, where 0.25 was allowed and predicting no change gives 0.44. That supports a large change's direction, and not its size. The other quantities are unchecked. No measured shift was compared for Sn. Measured with Ti alone, in other stacks: about +0.25 V for 1 nm of its oxide (Maeng et al., Applied Physics Letters 96, 082905, 2010).", "limits": "There is no silicon channel, gate metal or fixed charge, and the layer was put at the interface by hand. The potentials have no explicit long-range electrostatics. PET-MAD's energies favour large dipoles more than r²SCAN's do, so it probably exaggerates differences between layers. The slab's free faces can set its gap. The melt's height is fixed by an assumed volume for each oxide, which the added thickness mostly repeats.", "note": "This is one small glass. Its step scatters from glass to glass by 0.6 to 1.2 V, depending on the layer, so only the mean of many is a prediction. A state's shares are as the DFT code divides it among the atoms, and another division would give other shares.", "zero_of_the_shifts": "The blank only adds HfO₂ to HfO₂, which should shift nothing, yet its vacuum step lies 0.26 ± 0.05 V from that of the stack with no layer, for an unknown cause. So the zero of these shifts is unsure by about that much, and those from the blank were mostly more negative than the measured ones. This layer's mean shift is negative from the blank and positive from the stack with no layer, so the calculation doesn't show which way it moves a threshold.", "threshold_shift_of_all_cells_V": {"mean": -0.15, "standard_error": 0.065, "cells": 123, "mean_from_the_stack_with_no_layer": 0.126}, "r2SCAN": {"vacuum_step_hafnia_less_silica_eV": -1.991, "slab_gap_eV": 2.884, "highest_filled_state_shares": {"Si": 0.0, "O": 0.95, "Hf": 0.05, "Ti": 0.0, "Sn": 0.0}, "lowest_empty_state_shares": {"Si": 0.0, "O": 0.22, "Hf": 0.02, "Ti": 0.71, "Sn": 0.05}, "threshold_shift_V": -0.314, "largest_force_left_eV_per_angstrom": 0.051, "dopants": {"Sn": {"effective_coordination_number": 4.33, "oxygen_bond_angstrom": 1.982, "share_of_its_oxygens_on_Si": 0.44, "share_of_its_oxygens_on_Hf": 0.44}, "Ti": {"effective_coordination_number": 4.24, "oxygen_bond_angstrom": 1.871, "share_of_its_oxygens_on_Si": 0.35, "share_of_its_oxygens_on_Hf": 0.52}}, "Si_O_Si_bridges": 40, "oxygens_on_one_Si": 16, "O_O_bonds": 0}, "structure_from_the_learned_potentials": {"cell_angstrom": [10.5, 10.5, 29.0], "elements": "Si O Si Si Si O O Si O O Si O O O O O Si O Si O O O O Si O Si Si O O O O Si O O O Si Si Si O O O Si Si Si Si O Si O O O O O O Si O O Si O O O O O O O O O Si O O Si O O Hf Hf O O O O Hf O Hf O O O O O O O Hf O O O O Hf Hf O O O Hf Hf O O Hf Hf O O O Hf O O O O O O O Hf Hf O Hf O O O O O O O O Hf O Hf O Hf Hf O O Hf O Hf O Hf O Hf Hf O O O Ti Ti O Ti O Ti O Ti O Ti O O Sn O O O O O O Sn O O", "tags": "000101000001100001110101011000110100001110110110101011000011010011101011212221211122111211212222122122212211221122212211112211121211211221221111111111111111111111111111", "positions_angstrom": [[4.517, 4.554, 6.207], [3.075, 4.313, 6.9], [4.161, 9.939, 6.224], [6.4, 8.081, 12.127], [8.043, 7.101, 6.29], [4.227, 0.793, 10.287], [4.951, 3.144, 5.55], [3.866, 0.668, 8.705], [1.1, 3.578, 8.567], [8.564, 9.489, 8.655], [5.426, 1.963, 6.567], [8.948, 10.213, 10.996], [7.525, 2.044, 11.803], [9.339, 2.092, 8.295], [1.422, 2.11, 6.46], [8.844, 5.83, 5.693], [1.598, 0.598, 7.04], [6.935, 8.511, 10.644], [1.198, 1.482, 12.037], [7.627, 8.362, 13.153], [9.036, 8.365, 6.352], [0.846, 5.456, 11.154], [6.899, 2.22, 7.133], [8.98, 3.12, 14.845], [2.257, 0.732, 8.519], [0.504, 6.928, 11.772], [7.746, 9.797, 9.999], [7.51, 6.721, 7.787], [4.508, 1.939, 7.921], [8.569, 0.456, 6.398], [0.173, 8.155, 10.755], [9.179, 8.144, 13.607], [5.689, 4.797, 7.314], [3.092, 2.031, 15.578], [2.621, 10.382, 6.004], [6.006, 6.187, 8.086], [9.541, 4.578, 6.408], [8.461, 1.982, 6.914], [5.967, 6.486, 12.31], [5.726, 5.928, 9.661], [1.076, 0.159, 11.097], [9.264, 9.726, 7.188], [2.049, 4.525, 11.785], [1.609, 6.556, 16.555], [1.624, 3.633, 7.014], [1.853, 2.907, 11.613], [10.355, 9.613, 11.441], [5.227, 0.574, 5.752], [5.584, 3.293, 10.495], [0.638, 4.596, 6.149], [0.089, 2.952, 15.246], [5.017, 7.252, 7.365], [8.559, 6.122, 17.626], [2.364, 6.539, 13.822], [9.304, 4.631, 8.042], [4.519, 5.859, 5.216], [5.155, 7.275, 5.739], [0.322, 10.137, 7.233], [3.893, 10.027, 15.054], [1.877, 7.409, 12.533], [6.736, 7.377, 5.355], [1.421, 7.055, 15.032], [4.384, 8.617, 5.317], [4.37, 9.854, 7.863], [5.131, 9.051, 12.557], [9.56, 3.389, 10.526], [8.96, 2.737, 11.944], [8.979, 3.137, 5.892], [9.77, 6.812, 12.836], [10.008, 3.449, 8.927], [3.436, 4.979, 11.092], [8.845, 3.685, 13.303], [3.763, 3.007, 22.264], [2.071, 7.063, 19.668], [9.006, 1.596, 21.779], [3.765, 1.635, 23.738], [2.016, 4.125, 21.962], [7.184, 8.113, 20.152], [0.264, 3.01, 22.259], [5.581, 4.793, 18.281], [5.671, 1.719, 19.543], [2.026, 3.191, 18.184], [5.511, 1.596, 21.778], [3.761, 6.894, 23.709], [8.115, 4.003, 15.883], [1.472, 7.767, 17.694], [5.164, 10.37, 18.569], [2.018, 9.381, 21.95], [5.504, 6.484, 19.594], [7.245, 2.842, 20.17], [7.263, 4.455, 23.783], [0.26, 5.754, 19.669], [3.76, 4.452, 23.784], [0.266, 8.265, 22.23], [5.511, 5.603, 23.348], [9.012, 4.122, 21.968], [6.631, 6.537, 15.427], [3.769, 9.691, 23.768], [9.016, 0.34, 23.356], [0.193, 9.684, 18.009], [5.511, 4.123, 21.972], [0.265, 4.455, 23.777], [7.266, 8.261, 22.234], [3.78, 4.253, 17.601], [0.262, 6.895, 23.702], [5.509, 6.85, 21.756], [6.047, 7.655, 18.032], [8.976, 6.95, 19.588], [5.52, 9.379, 21.953], [2.015, 6.854, 21.752], [3.805, 2.436, 20.208], [3.892, 6.84, 14.13], [7.26, 1.637, 23.74], [0.268, 9.692, 23.768], [0.265, 1.636, 23.729], [8.947, 1.626, 19.554], [3.767, 8.262, 22.232], [7.26, 6.895, 23.711], [7.506, 4.355, 17.81], [2.415, 0.308, 18.132], [7.355, 0.289, 19.753], [8.906, 8.57, 18.225], [9.007, 6.851, 21.753], [7.27, 9.692, 23.774], [3.816, 7.948, 20.1], [7.01, 2.161, 17.798], [0.24, 0.422, 19.577], [2.015, 5.603, 23.341], [9.159, 0.667, 17.66], [7.261, 3.008, 22.265], [4.824, 4.13, 15.674], [7.765, 7.636, 16.527], [9.013, 5.602, 23.343], [7.078, 9.699, 16.797], [0.32, 8.219, 20.059], [5.518, 0.34, 23.357], [2.019, 1.598, 21.777], [0.358, 4.257, 18.44], [9.016, 9.38, 21.951], [2.019, 0.341, 23.354], [0.324, 2.841, 20.134], [1.98, 1.671, 19.624], [4.039, 0.556, 16.941], [3.398, 5.537, 19.253], [4.828, 1.331, 12.979], [5.28, 4.01, 13.154], [7.636, 0.987, 16.54], [4.756, 2.565, 14.621], [5.705, 1.454, 15.606], [5.233, 4.942, 11.119], [4.48, 2.262, 17.849], [5.834, 1.603, 11.043], [3.047, 5.836, 16.64], [6.746, 9.344, 18.729], [2.012, 0.858, 13.345], [3.984, 10.249, 13.326], [8.423, 1.568, 15.014], [0.711, 10.29, 16.143], [1.217, 1.361, 15.168], [0.544, 5.397, 16.869], [6.734, 0.526, 9.842], [10.178, 1.762, 12.49], [9.144, 3.345, 18.378], [10.158, 9.341, 13.051], [2.133, 4.951, 13.379], [5.397, 5.619, 14.295], [7.401, 5.603, 19.725], [9.163, 8.073, 15.206]]}, "structure_after_r2SCAN": {"cell_angstrom": [10.5, 10.5, 29.0], "elements": "Si O Si Si Si O O Si O O Si O O O O O Si O Si O O O O Si O Si Si O O O O Si O O O Si Si Si O O O Si Si Si Si O Si O O O O O O Si O O Si O O O O O O O O O Si O O Si O O Hf Hf O O O O Hf O Hf O O O O O O O Hf O O O O Hf Hf O O O Hf Hf O O Hf Hf O O O Hf O O O O O O O Hf Hf O Hf O O O O O O O O Hf O Hf O Hf Hf O O Hf O Hf O Hf O Hf Hf O O O Ti Ti O Ti O Ti O Ti O Ti O O Sn O O O O O O Sn O O", "tags": "000101000001100001110101011000110100001110110110101011000011010011101011212221211122111211212222122122212211221122212211112211121211211221221111111111111111111111111111", "positions_angstrom": [[4.517, 4.554, 6.207], [3.075, 4.313, 6.9], [4.161, 9.939, 6.224], [6.656, 8.253, 12.113], [8.043, 7.101, 6.29], [4.3, 0.831, 10.279], [4.951, 3.144, 5.55], [3.866, 0.668, 8.705], [1.1, 3.578, 8.567], [8.564, 9.489, 8.655], [5.426, 1.963, 6.567], [9.103, 10.43, 10.89], [7.628, 2.176, 11.839], [9.339, 2.092, 8.295], [1.422, 2.11, 6.46], [8.844, 5.83, 5.693], [1.598, 0.598, 7.04], [7.084, 8.67, 10.617], [1.339, 1.696, 11.901], [7.922, 8.593, 13.076], [9.036, 8.365, 6.352], [1.044, 5.676, 10.879], [6.899, 2.22, 7.133], [9.329, 3.521, 14.707], [2.257, 0.732, 8.519], [0.742, 7.158, 11.492], [7.854, 9.953, 9.983], [7.51, 6.721, 7.787], [4.508, 1.939, 7.921], [8.569, 0.456, 6.398], [0.361, 8.398, 10.506], [9.5, 8.346, 13.417], [5.689, 4.797, 7.314], [3.462, 2.324, 15.309], [2.621, 10.382, 6.004], [6.006, 6.187, 8.086], [9.541, 4.578, 6.408], [8.461, 1.982, 6.914], [6.323, 6.644, 12.255], [5.829, 6.051, 9.671], [1.206, 0.428, 10.913], [9.264, 9.726, 7.188], [2.175, 4.734, 11.607], [2.099, 7.007, 16.271], [1.624, 3.633, 7.014], [1.944, 3.13, 11.461], [10.543, 9.833, 11.238], [5.227, 0.574, 5.752], [5.721, 3.405, 10.376], [0.638, 4.596, 6.149], [0.454, 3.378, 15.062], [5.017, 7.252, 7.365], [9.014, 6.472, 17.423], [2.633, 6.785, 13.516], [9.304, 4.631, 8.042], [4.519, 5.859, 5.216], [5.155, 7.275, 5.739], [0.322, 10.137, 7.233], [4.19, 10.275, 14.9], [2.148, 7.623, 12.205], [6.736, 7.377, 5.355], [1.869, 7.496, 14.752], [4.384, 8.617, 5.317], [4.37, 9.854, 7.863], [5.389, 9.224, 12.542], [9.614, 3.483, 10.503], [9.07, 2.865, 11.931], [8.979, 3.137, 5.892], [10.051, 7.029, 12.606], [10.008, 3.449, 8.927], [3.629, 5.1, 11.016], [9.058, 3.971, 13.156], [4.285, 3.554, 21.963], [2.589, 7.552, 19.366], [9.528, 2.143, 21.478], [4.287, 2.182, 23.438], [2.538, 4.672, 21.661], [7.745, 8.617, 19.882], [0.786, 3.557, 21.958], [6.026, 5.177, 18.096], [6.142, 2.176, 19.244], [2.452, 3.642, 17.857], [6.034, 2.143, 21.477], [4.283, 7.441, 23.408], [8.477, 4.413, 15.73], [1.987, 8.222, 17.405], [5.689, 10.804, 18.295], [2.54, 9.928, 21.649], [5.945, 6.92, 19.347], [7.74, 3.375, 19.813], [7.786, 5.002, 23.482], [0.763, 6.244, 19.377], [4.282, 4.999, 23.483], [0.789, 8.812, 21.929], [6.034, 6.15, 23.047], [9.534, 4.669, 21.666], [6.936, 6.872, 15.28], [4.291, 10.238, 23.467], [9.538, 0.887, 23.055], [0.661, 10.105, 17.83], [6.033, 4.67, 21.671], [0.788, 5.002, 23.476], [7.788, 8.808, 21.934], [4.237, 4.657, 17.386], [0.785, 7.442, 23.401], [6.031, 7.397, 21.455], [6.526, 8.088, 17.829], [9.469, 7.381, 19.316], [6.043, 9.926, 21.652], [2.538, 7.401, 21.451], [4.304, 3.02, 19.9], [4.184, 6.949, 13.77], [7.783, 2.184, 23.439], [0.79, 10.239, 23.467], [0.787, 2.183, 23.428], [9.454, 2.067, 19.301], [4.29, 8.809, 21.931], [7.783, 7.442, 23.41], [7.954, 4.708, 17.732], [2.86, 0.68, 17.966], [7.818, 0.776, 19.528], [9.378, 8.951, 17.948], [9.53, 7.398, 21.452], [7.792, 10.239, 23.473], [4.325, 8.451, 19.8], [7.398, 2.578, 17.524], [0.718, 0.937, 19.335], [2.537, 6.15, 23.04], [9.555, 1.03, 17.461], [7.783, 3.556, 21.964], [5.206, 4.409, 15.497], [8.166, 7.948, 16.302], [9.535, 6.15, 23.042], [7.546, 10.034, 16.512], [0.841, 8.748, 19.736], [6.04, 0.888, 23.056], [2.541, 2.145, 21.476], [0.806, 4.735, 18.14], [9.538, 9.927, 21.65], [2.541, 0.888, 23.053], [0.845, 3.364, 19.858], [2.481, 2.176, 19.338], [4.453, 0.876, 16.735], [3.879, 6.012, 19.023], [5.048, 1.538, 12.84], [5.59, 4.22, 13.014], [8.036, 1.343, 16.326], [5.11, 2.823, 14.416], [6.08, 1.716, 15.387], [5.415, 5.026, 11.095], [4.851, 2.619, 17.58], [5.949, 1.737, 10.971], [3.524, 6.256, 16.408], [7.31, 9.794, 18.475], [2.244, 1.1, 13.159], [4.207, 10.45, 13.178], [8.841, 1.94, 14.849], [1.136, 10.7, 15.96], [1.55, 1.764, 14.952], [1.009, 5.875, 16.582], [6.853, 0.686, 9.789], [10.341, 1.937, 12.462], [9.67, 3.694, 18.054], [10.452, 9.546, 12.846], [2.216, 5.212, 13.187], [5.752, 5.875, 14.155], [7.858, 6.078, 19.525], [9.596, 8.27, 15.007]]}, "run_times": ["melt and quench of 2 cells with the learned potential PET-MAD, 64 runs (168 atoms): 2,200 to 5,316 s each on 4 vCPUs (AMD EPYC, Intel Xeon).", "r²SCAN relaxation, 128 runs (168 atoms): 105 to 1,274 s each on 16 vCPUs (AMD EPYC, Intel Xeon).", "HSE06 single point, 4 runs (168 atoms): 670 to 1,073 s each on 16 vCPUs (AMD EPYC, Intel Xeon)."]}